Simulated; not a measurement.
{"formula": "Sc2CoPdGa4", "space_group": "Amm2", "property": "magnetic ground state among collinear orders", "method": {"name": "r²SCAN", "program": "dft", "known_error": "On metals of V to Ni other than oxides and halides in our tests, it told rightly whether a magnet has a net moment or is an antiferromagnet in 82 of 96, made strong magnets' net moments 14% too large on average, and gave moments to 13 of 22 that have no magnetic order. Its competing phases and elements may have used any of our builds. Put on one zero, their energies agreed within 0.13 meV per atom in nine of ten, but about one magnetic run in fifty ended in another state."}, "notes": ["The moments are spins alone, and a site's is that within a sphere whose radius is about 0.4 of its atom's shortest bond.", "A label such as Sc1 counts that element's sites, in the structure's order.", "r²SCAN puts the magnetic metals Cr, Fe and Co too low in energy beside many of their compounds, so one that has been made can seem unstable, most of all where that element is among its competing phases.", "Plain r²SCAN's moments in the antiferromagnetic metals that we tested were about right where the measured ones are large, but 1 to 2 μB too high where those are about 2 μB or less. Plain r²SCAN also gives moments, small or large, to many metals that have no magnetic order."], "caution": "Some of these results are doubtful; see the notes after them.", "values": {"magnetic_order": "antiferromagnetic", "kind_of_order_is_decided_in_this_method": true, "net_moment_μB_per_formula_unit": 0.0, "site_moments_μB": {"Sc1": [0.03, -0.03], "Co": [1.02, -1.02]}, "list_of_orders": [{"order": "the ground state's order (spins opposed in all of the Co–Co pairs at 4.12 Å, half at 5.22 Å and all at 6.50 Å)", "energy_meV_per_magnetic_atom": -15.3}, {"order": "spins opposed in none of the Co–Co pairs at 4.12 Å, all at 5.22 Å and none at 6.50 Å (0.7 μB on Co)", "energy_meV_per_magnetic_atom": -7.7}, {"order": "spins opposed in all of the Co–Co pairs at 4.12 Å, half at 5.22 Å and none at 6.50 Å (0.3 μB on Co)", "energy_meV_per_magnetic_atom": -0.8}, {"order": "parallel spins (0.2 μB on Co)", "energy_meV_per_magnetic_atom": 0}]}, "structure": {"cell": {"a": 6.432, "b": 4.151, "c": 9.664}, "sites": [["Sc", "2a", 0, 0, 0], ["Sc", "2b", 0.5, 0, 0.1596], ["Co", "2a", 0, 0, 0.2844], ["Pd", "2b", 0.5, 0, 0.8743], ["Ga", "4c", 0.1935, 0, 0.7094], ["Ga", "4c", 0.2919, 0, 0.4439]], "relaxed_in": "r²SCAN", "starting_structure": "a calculated one from the Open Quantum Materials Database"}, "ground_state": {"method": "r²SCAN", "program": "dft", "energy_above_hull_meV_per_atom": 33}, "notes_on_the_results": {"notes": ["By their coarse meshes of k-points, the list's energies can be several meV off.", "Spins are opposed in all of the Co–Co pairs at 4.15 Å and in half at 5.26 Å. The spins form alternating (111) layers, 3.3 Å apart.", "This is the lowest state found from nine collinear starts. The list's distances and energies, per Co, are from rougher runs with fewer k-points, on the structure relaxed from parallel spins. With the two compared states relaxed and with the full k-points, this state lies 24 meV per Co below the state without moments. The list leaves out the state without moments, which lies at +2.6."]}}